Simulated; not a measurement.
{"formula": "Ba3Mg2Bi4", "space_group": "C2/m", "property": "optical response and colour of a metal", "method": {"name": "r²SCAN+rVV10", "program": "dft", "known_error": "In our tests on 21 metals, its reflectance near 633 nm missed the measured one by 4 percentage points in the median, but by 19 to 28 in copper, TiN and AuAl₂, and in an earlier test by 38 in VN."}, "notes": ["The spectrum is that of independent particles, without local fields or spin–orbit coupling. The free electrons' damping isn't calculated, but taken as 0.1 eV. The transitions between bands are smeared by 0.1 eV, and their lifetimes, which would smooth peaks and dips, are left out.", "A reflectance is a flat surface's at normal incidence, and the colour is that of its mirror reflection in daylight. They and ε are means over polarisations. The film is free-standing and has that mean ε, and the sunlight is AM1.5G. The sphere is far smaller than the wavelength, and a value for a range is a mean over photon energy."], "caution": "Some of these results are doubtful; see the notes after them.", "values": {"unscreened_plasma_energy_of_free_electrons_eV": null, "polarisation_of_plasmon_and_onset": "none, as they are those of the mean ε", "lowest_plasmon_eV": null, "interband_onset_eV": null, "reflectance_percent": {"450 nm": 44, "550 nm": 41, "633 nm": 39, "650 nm": 39}, "permittivity_at_633_nm": {"ε1": 16, "ε2": 8.2}, "interband_ε2": {"0.5 eV": 1.8, "0.75 eV": 1.6, "1 eV": 1.6, "1.25 eV": 1.7, "1.5 eV": 2.7, "2 eV": 8.6, "3 eV": 16, "5 eV": 6.8}, "colour_CIELAB": {"L*": 70, "a*": -1, "b*": -4, "C*": 4}, "sunlight_absorbed_by_an_opaque_piece_percent": 64, "daylight_through_a_10_nm_film_percent": 33, "width_of_hyperbolic_range_eV": 0.15, "absorption_of_a_small_sphere_in_water_um2_per_um3": {"400 to 700 nm": 7.9, "700 to 1350 nm": 1.3}, "mean_interband_ε2_from_800_to_2500_nm": 1.8}, "structure": {"cell": {"a": 18.248, "b": 4.928, "c": 7.963, "beta": 111.98}, "sites": [["Ba", "2a", 0, 0, 0], ["Ba", "4i", 0.1395, 0, 0.5772], ["Mg", "4i", 0.323, 0, 0.0231], ["Bi", "4i", 0.2077, 0, 0.2002], ["Bi", "4i", 0.4918, 0, 0.3048]], "relaxed_in": "r²SCAN+rVV10", "starting_structure": "a calculated one, made by putting other elements into a structure from the Materials Project or the Crystallography Open Database and relaxing it with the learned potential PET-OMat"}, "ground_state": {"method": "r²SCAN+rVV10", "program": "dft", "energy_above_hull_meV_per_atom": 5, "magnetic_order": "none"}, "notes_on_the_results": {"notes": ["In this method it is a semimetal, whose few free carriers depend on how the Fermi level is smeared. Their plasma energy comes out about 1.3 eV (1.8 along c, 1.4 along b and 0.4 perpendicular to the bc plane), which is too rough to count as a value, and the plasmon gets none either.", "Up to 8 eV, the mean ε₂ of the transitions between bands has a local peak of 17 at 3.4 eV. It is already over 1 at 0.3 eV, the lowest energy that is looked at, so no onset is given.", "At 633 nm, depending on the polarisation, the reflectance runs from 36 to 41%, a contrast of 5 points.", "The absorption of a small sphere of it in water has no strong, clear peak between 0.5 and 5 eV, but rises to 78 μm² per μm³ by 5 eV. The sphere's plasmon needs ε₁ near −3.5 and a small ε₂.", "From 0.3 eV, the lowest energy that is looked at, to 0.45 eV the crystal is hyperbolic: ε₁ is negative for one polarisation and positive for another, and in both larger in size than ε₂. The loss matters least at 0.30 eV, where ε is −28 + 15i along c and 10 + 3.0i perpendicular to the bc plane. Its upper end is set by the negative ε₁, and just beyond it ε is −5.0 + 5.1i along c."]}, "run_times": {"this_property": ["r²SCAN+rVV10 single point with independent-particle optics (9 atoms, 200 k-points, 100-point k-mesh for the optics, 159 bands, k·p interpolation between the k-points): 36 s on 16 vCPUs (AMD EPYC)."]}}